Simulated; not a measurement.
{"formula": "PuSeI", "space_group": "Pmmn", "property": "magnetic ground state among collinear orders", "method": {"name": "r²SCAN+rVV10", "program": "dft", "known_error": "On compounds of Ce, Yb and the actinides in our tests, it told rightly whether a magnet has a net moment or is an antiferromagnet in 29 of 41, and gave moments to 30 of 43 that have no magnetic order."}, "notes": ["The moments are spins alone, and a site's is that within a sphere whose radius is about 0.4 of its atom's shortest bond.", "The values with spin–orbit coupling rest on a further run, with no atom moved and the spins started along c. All the others leave it out. A small change in an actinide's spin doesn't show that the coupling matters little.", "A partly filled 5f shell has several states in r²SCAN, and a calculation can end in one that is up to 0.1 eV per atom above the lowest, with another gap and another ranking of the magnetic orders.", "The moments on plutonium are the spins alone, without the orbital moment, which opposes the spin and is usually as large or larger. The real moments on plutonium, and their order, may be quite different, or they may vanish. With five 5f electrons plutonium's real moment is about 1 μB at most, and with six it is zero, so a larger spin here doesn't mean a larger real moment.", "r²SCAN puts the filled 5f levels of plutonium too high and the empty ones too low, so the real gap may be much wider than r²SCAN's.", "With spin–orbit coupling a gap in r²SCAN+rVV10 is usually too narrow, so it needn't be nearer the real one than the gap without."], "caution": "Some of these results are doubtful; see the notes after them.", "structure": {"origin_choice": 2, "cell": {"a": 4.438, "b": 5.724, "c": 8.76}, "sites": [["Pu", "2a", 0.25, 0.25, 0.1337], ["Se", "2b", 0.25, 0.75, 0.085], ["I", "2b", 0.25, 0.75, 0.6187]], "relaxed_in": "r²SCAN+rVV10", "starting_structure": "a calculated one, made by putting other elements into a structure from the Materials Project or the Crystallography Open Database and relaxing it with the learned potential PET-OMat"}, "values": {"magnetic_order": "antiferromagnetic", "kind_of_order_is_decided_in_this_method": true, "net_moment_μB_per_formula_unit": 0.0, "site_moments_μB": {"Pu": [4.82, -4.82], "Se": [0.1, -0.1, 0.04, -0.04], "I": [0.05, -0.05, 0.0]}, "with_spin_orbit": {"sizes_of_spin_moments_μB": {"Pu": 4.64}}, "without_it_on_the_same_k_points": {"sizes_of_spin_moments_μB": {"Pu": 4.82}}}, "ground_state": {"method": "r²SCAN+rVV10", "program": "dft", "energy_above_hull_meV_per_atom": 41}, "notes_on_the_results": {"notes": ["By their coarse meshes of k-points, the list's energies can be several meV off.", "Spins are opposed in 1/4 of the Pu–Pu pairs at 4.31 Å and in half at 4.44 Å. The spins form (102) layers 3.1 Å apart, two up and two down. The pairs that Se bridges at over 140° are Pu–Se–Pu at 5.72 Å (163°), all parallel.", "This is the lowest state found from 13 collinear starts. The list's distances and energies, per Pu, are from rougher runs with fewer k-points, on the structure relaxed from parallel spins. With the two compared states relaxed and with the full k-points, this state lies 2.4 meV per Pu below parallel spins. The list leaves out further states, from +8.7 up.", "In its magnetic order, a distortion shifts atoms by up to 0.01 Å, which is averaged out in the structure that is given.", "The ground state's band edges weren't searched for again with spin–orbit coupling, so its gap with that may be too wide."]}}